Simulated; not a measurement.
{"formula": "NbSbO4", "space_group": "Pna2_1", "property": "point defect", "of": {"defect": "Te on Sb's site"}, "method": {"name": "r²SCAN supercell at one k-point, searched from several starting structures in PBEsol, corrected for its size, and set against HSE06's band edges", "program": "VASP 6.6.1, with our DFT code for the band edges and the permittivity, and pydefect 0.10.1 for the correction"}, "notes": ["Charges from +1 to −1 were calculated, in a supercell of 96 atoms whose images lie 11.1 Å apart. There, at one mean-value k-point, away from Γ, VASP relaxed eleven defect structures with PBEsol, and then, with r²SCAN, the best at each charge that the defect held. A relaxation stops, often at its first step in the second functional, once it is predicted to gain under 4 meV more in the first or 8 meV in the second, and that gain is counted. One that runs out of steps may have up to 50 meV left. The size correction (after Kumagai and Oba) uses a static permittivity of 28 to 127 by axis.", "Only the nearest neighbours are listed, so longer bonds may be left out. In such a compound of Nb, HSE06's gap may be too wide as well as too narrow, and the levels' depths err with it. The edges' error also passes into the formation energies of charged states, and of those with a shallow or localised carrier.", "The remaining notes are on the crystal's structure and ground state.", "The gap in r²SCAN is typically 20 to 30% too narrow, by our tests."], "structure": {"cell": {"a": 5.567, "b": 4.93, "c": 11.915}, "sites": [["Nb", "4a", 0.1066, 0.014, 0], ["Sb", "4a", 0.0405, 0.4521, 0.253], ["O", "4a", 0.0768, 0.7025, 0.4361], ["O", "4a", 0.138, 0.2188, 0.5373], ["O", "4a", 0.1474, 0.8343, 0.8359], ["O", "4a", 0.1729, 0.1667, 0.1462]], "relaxed_in": "r²SCAN", "starting_structure": "a measured one from the Crystallography Open Database"}, "values": {"host_band_gap_eV": 3.73, "stable_charges": [1, -1], "transition_levels": [{"charges": "+1/-1", "above_valence_band_eV": 2.67, "below_conduction_band_eV": 1.06}], "formation_energy_with_fermi_level_at_valence_band_top_eV": {"+1": -1.76, "0": 1.3, "-1": 3.57}, "formation_energy_with_fermi_level_in_mid_gap_eV": 0.1, "growth_for_these_energies": {"favours_the_defect": "most", "chemical_potentials_from_elements_at_0_K_eV": {"Te": 0.0, "Sb": -1.32}, "in_equilibrium_with": ["elemental Te", "solid Nb₂O₅ from the Materials Project", "solid TeO₂ from the Materials Project"]}, "capture_of_a_carrier": {"charge_before": -1, "captures": "hole", "zero_phonon_line_eV": 2.26, "relaxation_energy_eV": 0.82, "mean_phonon_energy_meV": 51, "huang_rhys_factor": null, "classical_barrier_to_nonradiative_capture_eV": 0.64, "emission_peak_if_radiative_eV": 1.44, "emission_width_at_300_K_eV": 0.55}}, "ground_state": {"method": "r²SCAN", "program": "our DFT code", "energy_above_hull_meV_per_atom": 0, "magnetic_order": "none"}, "notes_on_the_results": {"notes": ["Aligned by the mean electrostatic potential, HSE06's valence-band top lies 0.42 eV below r²SCAN's, and its conduction-band bottom 0.38 eV above r²SCAN's, whose gap is 2.92 eV with the supercell's settings. These values leave out spin–orbit coupling, which narrows the ground state's gap by 0.02 eV. Unless it is said below, a deep level stays put while those edges move, so its depth changes by that edge's shift.", "The level (+1/−1) takes more than one electron at once (negative U), and there the charge 0 lies 0.40 eV higher.", "At a charge of +1, it has 3 O at 1.92 to 2.00 Å, where Sb had 3 O at 2.02 to 2.08 Å. At a charge of −1, it has 3 O at 2.02 to 2.32 Å, where Sb had 4 O at 2.02 to 2.48 Å (of which 2 O are now 2.89 to 2.96 Å away), and lies 0.8 Å off the site.", "At a charge of −1 the defect can capture a hole from the valence-band top, which frees 2.26 eV. The atoms then move, by 5.0 amu^½ Å in mass-weighted distance, and give 0.82 eV to phonons, so the emission peaks at 1.44 eV. Of that relaxation, 0.26 eV is the correction for the cell's size, mostly for the ions' polarisation beyond it. The motion and its forces are only those within the cell. By the forces that set off that motion, the phonons' mean energy is 51 meV, and so the Huang–Rhys factor is 16. That makes the band 0.48 eV wide at half its height in the cold, and 0.55 eV at 300 K. The two states' parabolas cross 0.64 eV up, which is the classical barrier to capture without light. Any error in HSE06's gap passes into these energies. This capture is at the level (0/−1), 2.26 eV above the valence-band top and 1.46 eV below the conduction-band bottom. That isn't among the levels above, since the state at a charge of 0 misses being stable by 0.40 eV where it comes nearest. In that state, with one unpaired electron and 55% of the atoms' spin on one Te, it has 3 O at 1.95 to 2.37 Å, where Sb had 3 O at 2.02 to 2.08 Å (of which 1 O is now 2.59 Å away), and lies 0.5 Å off the site. Stiff modes rule the phonons' mean energy, and far softer ones the atoms' motion, so that Huang–Rhys factor can't be trusted. The hole is taken from its band's edge, though by this method it first traps itself in this crystal, by 0.43 eV, which would lower the zero-phonon line by as much. In our tests in GaN, this method's emission peaks were 0.15 to 0.9 eV too low.", "O₂ is taken as no richer than at 1000 K and 1 bar, and all else is at 0 K. With the Fermi level less than 1.76 eV above the valence-band top, or less than 0.16 eV below the conduction-band bottom, its energy is below zero, so it would form until it had pushed the Fermi level back."], "on_the_method": {"known_error": "Twenty donors' levels were 0.15 eV from measured ones on average, but the seven deeper than 0.1 eV were 0.4 off and the worst 1.4; formation energies were 0.5 eV off for Schottky and Frenkel pairs, nearly all in halides, and a like calculation of neutral oxygen vacancies was 0.8 eV off."}}, "run_times": {"this_property": ["Our DFT code, r²SCAN single point (24 atoms, 24 k-points): 15 s on 4 vCPUs (AMD EPYC).", "Our DFT code, HSE06 single point (24 atoms, 24 k-points): 84 s on 16 vCPUs (AMD EPYC).", "Our DFT code, HSE06 single point with band energies (24 atoms, 24 k-points, bands at 1 k-point): 95 s on 16 vCPUs (AMD EPYC).", "Our DFT code, r²SCAN single point with band energies (24 atoms, 64 k-points, bands at 4 k-points): 27 s on 4 vCPUs (AMD EPYC).", "Our DFT code, r²SCAN DFPT Γ-point phonons, permittivity and Born charges with their ground state (24 atoms, 24 k-points, further k-points of its own for the field's response): 3.2 min on 16 vCPUs (Intel Xeon).", "Our DFT code, r²SCAN DFPT Γ-point phonons with their ground state (24 atoms, 120 k-points): 7.3 min on 16 vCPUs (Intel Xeon).", "pydefect, finite-size charge corrections, 19 runs: 2 to 4 s each on 4 vCPUs (AMD EPYC), summing to 54 s.", "Its runs, timed or not, include those on the perfect crystal, and any on an element, but not those behind its hull of competing phases."]}}